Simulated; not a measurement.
{"formula": "ZnAs2O4", "space_group": "P2_1/c", "property": "point defect", "of": {"defect": "Cl on O's site", "site": ["O", "4e", 0.0093, 0.2346, 0.8091]}, "method": {"name": "r²SCAN+rVV10 supercell at one k-point, searched from several starting structures in PBEsol, relaxed in VASP, given its energies by single points in our DFT code, corrected for its size, and set against HSE06's band edges", "program": "VASP 6.6.1 for the supercells' structures, with our DFT code for their energies, our DFT code for the band edges and the permittivity, and pydefect 0.10.1 for the correction", "known_error": "Twenty donors' levels were 0.15 eV from measured ones on average, but the seven deeper than 0.1 eV were 0.4 off and the worst 1.4; formation energies were 0.5 eV off for Schottky and Frenkel pairs, nearly all in halides, and a like calculation of neutral oxygen vacancies was 0.8 eV off. All those tests but the oxygen vacancies' had VASP's energies for the supercells, and not our DFT code's. The cells weren't relaxed again in our DFT code, which would usually change the energies only slightly. A capture's relaxation and emission peak are more sensitive to that."}, "notes": ["Charges from +1 to −1 were calculated, in a supercell of 112 atoms whose images lie 10.0 Å apart. There, at one mean-value k-point, away from Γ, VASP relaxed 13 defect structures with PBEsol, and then, with r²SCAN+rVV10, the best at each charge that the defect held. A relaxation stops, often at its first step in the second functional, once it is predicted to gain under 4 meV more in the first or 8 meV in the second, and that gain is counted. One that runs out of steps may have up to 50 meV left. The size correction (after Kumagai and Oba) uses a static permittivity of 6.7 to 9.8 by axis. Of three sites it is on the one that is lowest at a charge of +1, by 0.01 and 0.76 eV in PBEsol. Its other charges were started only there, and on another site its levels may differ. Of the four sites that O has, only three were calculated.", "The remaining notes are on the crystal's structure and ground state.", "The gap in r²SCAN+rVV10 is typically 20 to 30% too narrow, by our tests."], "caution": "Some of these results are doubtful; see the notes after them.", "values": {"host_band_gap_eV": 4.84, "stable_charges": [1, 0, -1], "transition_levels": [{"charges": "+1/0", "above_valence_band_eV": 3.14, "below_conduction_band_eV": 1.7}, {"charges": "0/-1", "above_valence_band_eV": 3.41, "below_conduction_band_eV": 1.43}], "formation_energy_with_fermi_level_at_valence_band_top_eV": {"+1": -1.19, "0": 1.96, "-1": 5.37}, "formation_energy_with_fermi_level_in_mid_gap_eV": 1.24, "growth_for_these_energies": {"favours_the_defect": "most", "chemical_potentials_from_elements_at_0_K_eV": {"Cl": -1.44, "O": -2.17}, "in_equilibrium_with": ["elemental As", "solid As₂O₃ from the Materials Project", "solid ZnCl₂ from the Materials Project"]}, "unpaired_electrons": {"+1": 0, "0": 1, "-1": 0}, "capture_of_a_carrier": {"charge_before": 0, "captures": "hole", "zero_phonon_line_eV": 3.14, "relaxation_energy_eV": 1.32, "mean_phonon_energy_meV": 44, "huang_rhys_factor": null, "classical_barrier_to_nonradiative_capture_eV": 0.63, "emission_peak_if_radiative_eV": 1.82, "emission_width_at_300_K_eV": 0.68}}, "structure": {"cell": {"a": 4.531, "b": 4.989, "c": 17.469, "beta": 91.07}, "sites": [["Zn", "4e", 0.2452, 0.0122, 0.2487], ["As", "4e", 0.0094, 0.7267, 0.0906], ["As", "4e", 0.4926, 0.7175, 0.9068], ["O", "4e", 0.0093, 0.2346, 0.8091], ["O", "4e", 0.1097, 0.6204, 0.9117], ["O", "4e", 0.3915, 0.6295, 0.0836], ["O", "4e", 0.496, 0.2372, 0.6936]], "relaxed_in": "r²SCAN+rVV10", "starting_structure": "a measured one from the Crystallography Open Database"}, "ground_state": {"method": "r²SCAN+rVV10", "program": "our DFT code", "energy_above_hull_meV_per_atom": 0, "magnetic_order": "none"}, "notes_on_the_results": {"notes": ["Aligned by the mean electrostatic potential, HSE06's valence-band top lies 0.53 eV below r²SCAN+rVV10's, and its conduction-band bottom 0.38 eV above r²SCAN+rVV10's, whose gap is 3.93 eV with the supercell's settings. Unless it is said below, a deep level stays put while those edges move, so its depth changes by that edge's shift.", "The formation energies and levels are from single points in our DFT code with r²SCAN+rVV10, at the same k-point, on the structures that VASP relaxed: the perfect cell's and the defect's at charges of +1, 0 and −1. The elements' energies are our DFT code's too, as the chemical potentials are. The structures, the spins, the orbitals that decide which states count and the relaxation that follows a capture are VASP's. So are r²SCAN's own gap and band edges above, and the energy by which the perfect crystal traps a carrier, which therefore compares only roughly with the energies here.", "At a charge of +1, it has 2 Zn at 2.35 Å and 1 As at 2.55 Å, where O had 1 As at 1.77 Å and 2 Zn at 1.96 Å, and lies 0.3 Å off the site, and one As atom has moved 0.7 Å away from the defect's site. At a charge of 0, with one unpaired electron and 53% of the atoms' spin on one As, it has 2 Zn at 2.25 to 2.30 Å, where O had 1 As at 1.77 Å and 2 Zn at 1.96 Å (of which 1 As is now 2.84 Å away), and lies 0.4 Å off the site, and one As atom has moved 1.0 Å away from the defect's site. At a charge of −1, it has 2 Zn at 2.22 to 2.27 Å, where O had 1 As at 1.77 Å and 2 Zn at 1.96 Å (of which 1 As is now 3.01 Å away), and lies 0.4 Å off the site, and one As atom has moved 1.1 Å away from the defect's site.", "At a charge of 0 the defect can capture a hole from the valence-band top, which frees 3.14 eV. The atoms then move, by 8.5 amu^½ Å in mass-weighted distance, and give 1.32 eV to phonons, so the emission peaks at 1.82 eV. Of that relaxation, 0.14 eV is the correction for the cell's size, mostly for the ions' polarisation beyond it. The motion and its forces are only those within the cell. By the forces that set off that motion, the phonons' mean energy is 44 meV, and so the Huang–Rhys factor is 30. That makes the band 0.57 eV wide at half its height in the cold, and 0.68 eV at 300 K. The two states' parabolas cross 0.63 eV up, which is the classical barrier to capture without light. Any error in HSE06's gap passes into these energies. Stiff modes rule the phonons' mean energy, and far softer ones the atoms' motion, so that Huang–Rhys factor can't be trusted. The hole is taken from its band's edge, though by this method it first traps itself in this crystal, by 0.39 eV, which would lower the zero-phonon line by as much. In our tests in GaN, this method's emission peaks were 0.15 to 0.9 eV too low.", "Cl₂ and O₂ are taken as no richer than at 1000 K and 1 bar, and all else is at 0 K. With the Fermi level less than 1.19 eV above the valence-band top its energy is below zero, so it would form until it had pushed the Fermi level back. The supercell's shape and volume were held, and the strain around this Cl reaches its images, so the formation energies may be too high or too low.", "Only the nearest neighbours are listed, so longer bonds may be left out. HSE06 often makes so wide a gap too narrow, by a few tenths of an eV or, in the widest, by over 2 eV, so levels may lie further from one edge or both than is given, and one just inside the true gap may be missed. The edges' error also passes into the formation energies of charged states, and of those with a shallow or localised carrier.", "The remaining notes are on the crystal's structure and ground state.", "An estimate puts this formula's other structure higher. It rests on a stored DFT result in our DFT code's r²SCAN+D4, shifted by a fit to the scale of our DFT code's r²SCAN+rVV10. Only the shift depends on a structure that a learned potential relaxed."]}, "run_times": {"this_property": ["Our DFT code, r²SCAN single point, 2 runs (28 atoms): 12 s (24 k-points) and 58 s (96 k-points) on 4 vCPUs (Intel Xeon).", "Our DFT code, r²SCAN single point with band energies, 4 runs (28 atoms): from 17 s (50 k-points, bands at 4 k-points) to 98 s (24 k-points, bands at 32 k-points) on 4 vCPUs, summing to 4.3 min.", "Our DFT code, HSE06 single point with band energies (28 atoms, 18 k-points, bands at 2 k-points): 3.2 min on 16 vCPUs (Intel Xeon Platinum 8124M).", "Our DFT code, r²SCAN DFPT Γ-point phonons, permittivity and Born charges with their ground state (28 atoms, 24 k-points, further k-points of its own for the field's response): 3.6 min on 4 vCPUs (AMD EPYC).", "pydefect, finite-size charge corrections, 14 runs: 2 to 4 s each on 4 vCPUs (AMD EPYC), summing to 44 s.", "Our DFT code, r²SCAN+rVV10 single point, 4 runs (112 atoms, 1 k-point): from 94 s to 3.6 min (spin-polarised) on 4 vCPUs (Intel Xeon), summing to 8.6 min.", "Our DFT code, r²SCAN+rVV10 single point with band energies (28 atoms, 50 k-points, bands at 4 k-points): 46 s on 4 vCPUs (Intel Xeon).", "Its runs, timed or not, include those on the perfect crystal, and any on an element, but not those behind its hull of competing phases."]}}